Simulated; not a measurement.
{"material": "amorphous Al₅₁Si₂₀Y₁₅La₁₄ oxide", "nominal_atomic_percent": {"Al": 19.62, "La": 5.38, "O": 61.54, "Si": 7.69, "Y": 5.77}, "how_its_cells_were_made": "The learned potential PET-MAD-S 1.6 cooled 6 melts of about 100 atoms (starting temperature 3300 to 4100 K) at 72 to 90 K/ps, with its pressure corrected to DFT's, to 45% of their starting temperature, and then to 300 K in a few ps. VASP, in r²SCAN+rVV10 without spin, then relaxed each glass's atoms and volume at 0 K. Springs kept the hot anions from pairing. So fast a quench leaves more disorder than a real glass has, and the composition may really crystallise or unmix.", "cell": "Number 1 of 6. One cell's values scatter about the glass's.", "atoms_in_the_cell": {"Al": 19, "La": 5, "O": 61, "Si": 8, "Y": 6}, "structure": {"method": "A learned potential's quench, last relaxed in r²SCAN+rVV10 by our DFT code.", "cubic_cell_side_angstrom": 10.636, "positions_angstrom": {"Al": [[1.23, 8.59, 5.95], [10.4, 3.27, 4.45], [1.13, 5.48, 6.03], [0.48, 5.83, 3.08], [9.35, 6.81, 6.08], [5.18, 1.87, 6.65], [4.93, 4.26, 5.27], [2.8, 7.04, 3.8], [2.22, 2.99, 6.72], [1.4, 2.96, 9.78], [1.5, 0.42, 7.71], [1.56, 9.25, 2.62], [6.42, 7.3, 0.0], [7.77, 5.55, 8.6], [7.8, 9.14, 4.39], [5.0, 8.54, 2.86], [7.85, 2.84, 7.95], [3.87, 5.21, 7.85], [9.55, 0.33, 3.34]], "La": [[6.28, 1.83, 3.31], [2.76, 8.57, 9.51], [2.74, 3.27, 2.4], [9.59, 8.84, 8.73], [9.29, 3.29, 1.14]], "O": [[1.04, 3.68, 5.56], [2.27, 4.81, 7.31], [0.15, 4.16, 9.5], [9.73, 0.21, 10.5], [4.55, 1.83, 1.21], [2.57, 1.24, 3.53], [2.22, 9.41, 7.16], [8.5, 1.39, 2.38], [10.35, 8.15, 6.57], [1.15, 7.55, 2.96], [5.32, 7.55, 1.37], [4.28, 0.59, 7.49], [6.78, 5.3, 4.7], [4.88, 5.54, 6.51], [7.06, 3.66, 1.66], [4.62, 6.84, 3.83], [3.56, 6.24, 9.37], [8.68, 3.47, 4.56], [3.28, 8.87, 3.3], [10.63, 1.47, 4.35], [8.2, 7.61, 5.01], [7.96, 3.73, 9.46], [7.1, 8.77, 9.95], [10.4, 5.63, 7.3], [3.93, 3.11, 6.25], [6.04, 8.94, 4.35], [0.91, 6.99, 9.25], [10.48, 0.04, 7.11], [6.31, 3.08, 5.61], [2.35, 4.11, 0.09], [4.41, 10.12, 10.25], [6.33, 5.99, 9.47], [7.66, 6.58, 1.14], [2.24, 5.39, 3.37], [1.21, 10.38, 9.36], [1.77, 2.18, 8.27], [2.01, 1.2, 6.07], [4.33, 3.94, 9.06], [5.62, 10.18, 2.07], [8.61, 9.46, 2.92], [2.1, 7.07, 5.54], [1.24, 9.8, 4.58], [9.21, 6.12, 9.69], [0.28, 10.56, 2.21], [0.23, 3.83, 2.86], [1.08, 1.8, 0.45], [10.1, 5.79, 1.57], [1.85, 9.58, 0.86], [9.6, 8.28, 0.48], [5.17, 8.67, 7.22], [6.31, 2.04, 8.08], [5.4, 0.85, 5.18], [8.9, 2.01, 6.89], [4.64, 4.76, 0.9], [7.85, 4.42, 7.05], [7.99, 10.21, 7.54], [8.05, 6.89, 7.42], [4.76, 3.85, 3.58], [6.54, 0.87, 0.0], [10.39, 5.85, 4.81], [8.62, 0.01, 5.05]], "Si": [[9.2, 6.76, 0.68], [1.48, 0.81, 4.59], [0.69, 0.14, 0.4], [3.69, 4.89, 10.27], [0.07, 5.67, 8.91], [7.56, 4.12, 5.47], [5.12, 0.37, 0.74], [9.0, 0.44, 6.62]], "Y": [[6.0, 10.28, 8.56], [8.09, 10.02, 0.94], [6.0, 3.13, 10.4], [5.96, 5.54, 2.51], [6.22, 7.22, 5.99], [4.11, 9.89, 5.77]]}}, "density": {"method": "The volume that VASP's r²SCAN+rVV10 gave after the learned potential's quench.", "known_error": "It was 4% from the measured density (root mean square) in 45 oxide glasses and dense films.", "g_per_cm3": 4.06}, "thermal_conductivity": {"method": "Calculated by the harmonic theory of Allen and Feldman, in r²SCAN+rVV10 without spin, by our plane-wave PAW DFT code. That relaxed the cell's atoms again at its volume, to 0.003 eV/Å, and found its force constants by perturbation theory, at 500 eV and Γ. They were interpolated to 4×4×4 wavevectors, with the long-ranged forces of the Born charges. A mode's diffusivity sums its couplings to the others by the heat flux, and we gave that sum's delta function a Gaussian's standard deviation of 1.4 meV, which is four spacings of the lower half of the modes. The modes have Bose–Einstein statistics, and the structure is frozen at every temperature. Anharmonicity, the long free paths of sound waves, any electrons' heat and a film's interfaces are left out.", "known_error": "It usually reads low, and it failed its check on films. For about 55 bulk oxide glasses at room temperature, it gave a median 0.8 of the measured value, and 0.65 to 1.1 for eight in ten. About a quarter of those were measured as diffusivities, which we multiplied by our own heat capacities. For 19 oxide and nitride films the median was 0.8 too, but that range was 0.5 to 1.6, and it predicted the changes between one laboratory's films no better than assuming none. In–Zn and In–Ga–Zn oxides read 0.45 to 0.75, and no oxide of Hf or Zr could be checked. Other temperatures are nearly unchecked, and the cold values can be much lower still, as Si₃N₄'s was at 100 K.", "at_300_k_w_per_m_k": 0.976, "along_x_y_and_z_at_300_k_w_per_m_k": [0.931, 1.05, 0.951], "by_temperature_w_per_m_k": {"100 K": 0.423, "150 K": 0.631, "200 K": 0.785, "250 K": 0.896, "300 K": 0.976, "400 K": 1.08, "500 K": 1.14, "600 K": 1.17}}, "dielectric_response": {"method": "Perturbation theory in r²SCAN+rVV10 by our DFT code, on a shifted 2×2×2 mesh, with the ions' part from the harmonic modes at Γ. One soft mode can dominate that part in a cell.", "known_error": "These weren't themselves checked against measurements. In 356 oxide cells both constants were a median 2% above those of a method in VASP, whose static constant erred by about 25% against measured oxides. That one was 1.6 to 1.8 times too high for five of nine films with much La or Zr, and only 0.4 to 0.6 of the four highest measured constants, those of Nb₂O₅, SrTa₂O₆, LaLuO₃ and a bismuth borate.", "electronic_dielectric_constant": 3.15, "static_dielectric_constant": 11.2, "mean_born_charges_e": {"Al": 2.81, "La": 4.02, "O": -1.98, "Si": 3.22, "Y": 3.57}}, "run_times": ["r²SCAN+rVV10 relaxation, perturbation theory with a field and Allen–Feldman sums in our DFT code (99 atoms): 432 s on 16 vCPUs (AMD EPYC)."]}